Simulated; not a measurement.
{"reaction": "ZrCl4(PMe3) → ZrCl4 + PMe3", "what": "Loss of PMe3 from tetrachloro(trimethylphosphine)zirconium as a neutral molecule, in the gas", "ligands": {"PMe3": "trimethylphosphine"}, "about": "Each species is calculated as one uncharged molecule in vacuum, in its lowest form found, whatever its form in a real solid, liquid or vapour. Molecules are chosen to fill series, and some have never been made.", "series": ["Loss of PMe3 from MCl4(PMe3) as a neutral molecule, in the gas", "Loss of L from ZrCl4L as a neutral molecule, in the gas", "Loss of PMe3 from Zr(PMe3)Z4 as a neutral molecule, in the gas"], "method": {"program": "The DFT code, in Gaussian basis sets, with all electrons and scalar relativity (X2C).", "structures": "Shapes, conformers and spins were searched with the learned potential OrbMol-v2. The lowest few of each spin were then relaxed in PBE0-D3(BJ), which also gave the harmonic vibrations. That used x2c-TZVPPall on C and H, and the energies' basis on other atoms.", "energies": "Single points on those structures, each with a search for lower electronic states, in x2c-TZVPPall (quadruple zeta from K on) with added diffuse functions, and with no counterpoise correction. Open shells are unrestricted, and so is a singlet where that lowers it. Each species has the spin that is lowest in ωB97M-V, which is the main method. ωB97M(2) is a double hybrid.", "CCSD(T)": "On restricted Hartree–Fock orbitals, in x2c-TZVPPall, plus MP2's change on going to x2c-QZVPPall with added diffuse functions. Hf to Hg instead have cc-pwCVTZ-PP and cc-pwCVQZ-PP, with core potentials. The valence is correlated, with any shells just under it, and the rest is frozen. It isn't extrapolated to a complete basis.", "thermal_terms": "An ideal gas at 1 bar, of rigid rotors with PBE0-D3(BJ)'s unscaled harmonic vibrations. The entropy of modes under about 100 cm⁻¹ is damped by Grimme's formula. Only one conformer counts, so entropies and free energies of floppy molecules are rough. All the methods share these terms, and the spin–orbit shift.", "charges_and_bond_orders": "Intrinsic charges and spin populations come from the DFT code's own form of intrinsic atomic orbitals, and bond orders are Wiberg–Mayer indices in similar orbitals.", "spin_orbit_coupling": "Its shift is that of self-consistent two-component PBE0, in a triple-zeta basis with spin–orbit core potentials on heavy atoms. A light degenerate radical has its first-order lowering instead, and a free F, Cl or Br atom has its hydride's shift plus that lowering (an atom's from the DFT code's built-in PBE atom)."}, "check_against_measurements": "This reaction counts as unchecked, as the check had too few cases like it. On 25 measured binding enthalpies of neutral ligands (mostly CO on transition metals, and amines and ethers on group 13), ωB97M-V is off by a mean of 13 kJ/mol (12%), and misses the marks that were set beforehand.", "check_of_the_search": "Of 139 random reactions that were searched again, with 2.5 times the effort and other random starts, 0 of 263 species and 2 of 32 saddles came out over 4 kJ/mol lower. The largest fall in a barrier was 41 kJ/mol (13%). The reaction enthalpies moved by a mean of 0.1 kJ/mol (0.04%). That leaves out 1 whose repeat hadn't ended.", "products_less_reactants": {"enthalpy_at_298_K_kJ_per_mol": {"ωB97M-V": 97.3, "PBE0-D3(BJ)": 105.1, "r²SCAN-D4": 96.2, "ωB97M(2)": 98.8, "CCSD(T)": 97.2}, "agreement": "The 5 values agree on its sign. They span 9 kJ/mol, or 9% of ωB97M-V's.", "its_parts_kJ_per_mol": {"ωB97M-V electronic energy": 104.3, "spin–orbit shift": 0.0, "PBE0-D3(BJ) zero-point energy": -5.1, "heating to 298 K": -1.8}, "PBE0-D3(BJ)_entropy_at_298_K_J_per_mol_K": 157, "ωB97M-V_Gibbs_energy_at_1_bar_kJ_per_mol": {"298 K": 51, "500 K": 16, "700 K": -17}, "D3(BJ)_dispersion's_part_of_PBE0's_value_kJ_per_mol": 26.7}, "the_broken_bond_in_PBE0-D3(BJ)": {"ligand": "PMe3", "distances_Å": {"Zr–P": 2.791}, "bond_order": 0.42, "relaxed_force_constant_N_per_m": 83, "ligand's_intrinsic_charge_e": 0.28, "ligand's_Bader_charge_e": 0.15, "electronic_energy_to_part_the_unrelaxed_fragments_kJ_per_mol": 146, "their_relaxation_afterwards_kJ_per_mol": {"the rest": -25, "the ligand": -9}}, "ceilings_on_the_rate": {"method": "A rough ceiling, as no path was searched: the equilibrium constant, times the rate at which the two products would rejoin if every collision of hard spheres 5 Å across did so, and at most kT/h. A barrier to rejoining, a change of spin or the need to line up makes the real rate lower, perhaps by powers of ten. It's the forward rate alone, in the high-pressure limit, so a small molecule at a reactor's pressure can be far slower, and a surface far faster. The rates aren't checked against measurements, and an error of 10 kJ/mol changes one 8-fold at 300 °C. The methods share their entropies, whose error can be tenfold too, and isn't in the spread.", "200 °C": {"log10_of_the_rate_per_s": {"ωB97M-V": 7.4, "PBE0-D3(BJ)": 6.5, "r²SCAN-D4": 7.5, "ωB97M(2)": 7.2, "CCSD(T)": 7.4}, "spread_across_methods_in_powers_of_ten": 1.0, "in_ωB97M-V": {"set_by": "the products' parting", "ΔH_kJ_per_mol": 95, "log10_of_the_prefactor_of_exp(−ΔH/RT)_per_s": 17.8}}, "300 °C": {"log10_of_the_rate_per_s": {"ωB97M-V": 9.3, "PBE0-D3(BJ)": 8.6, "r²SCAN-D4": 9.4, "ωB97M(2)": 9.1, "CCSD(T)": 9.3}, "spread_across_methods_in_powers_of_ten": 0.8, "in_ωB97M-V": {"set_by": "the products' parting", "ΔH_kJ_per_mol": 93, "log10_of_the_prefactor_of_exp(−ΔH/RT)_per_s": 17.8}}, "400 °C": {"log10_of_the_rate_per_s": {"ωB97M-V": 10.6, "PBE0-D3(BJ)": 10.0, "r²SCAN-D4": 10.7, "ωB97M(2)": 10.5, "CCSD(T)": 10.6}, "spread_across_methods_in_powers_of_ten": 0.7, "in_ωB97M-V": {"set_by": "the products' parting", "ΔH_kJ_per_mol": 91, "log10_of_the_prefactor_of_exp(−ΔH/RT)_per_s": 17.7}}}, "species": [{"species": "ZrCl4(PMe3)", "name": "tetrachloro(trimethylphosphine)zirconium", "formula": "C3H9Cl4PZr", "spin": "singlet", "starts_relaxed": {"by the learned potential": 40, "by DFT, until clearly higher": 2}, "in_PBE0-D3(BJ)": {"bonds_to_the_centre": [{"ligand": "Cl", "count": 4, "distances_Å": {"Zr–Cl": 2.359}, "bond_order": 0.94, "relaxed_force_constant_N_per_m": 211, "ligand's_intrinsic_charge_e": -0.37}, {"ligand": "PMe3", "count": 1, "distances_Å": {"Zr–P": 2.791}, "bond_order": 0.42, "relaxed_force_constant_N_per_m": 83, "ligand's_intrinsic_charge_e": 0.28}], "angles_degrees": {"Cl–Zr–Cl": [100, 117], "Cl–Zr–P": [80, 180]}, "centre's_charge_e": {"intrinsic": 1.2, "Bader": 2.37}, "dipole_moment_D": 6.43, "highest_filled_level_eV": -7.62, "orbital_gap_eV": 5.39, "zero_point_energy_kJ_per_mol": 313.5, "entropy_at_298_K_J_per_mol_K": 521, "strongest_harmonic_infrared_bands_[cm⁻¹,km/mol]": [[380, 169], [393, 216], [965, 46], [978, 95], [1310, 33]], "atoms_Å": "Zr 0.000 0.000 0.000; Cl -1.161 -1.039 1.771; Cl 1.829 -1.476 -0.190; Cl -1.656 -0.110 -1.674; Cl 0.407 2.105 0.981; C 1.590 0.184 -3.566; P 1.373 1.230 -2.096; C 3.059 1.762 -1.677; C 0.579 2.734 -2.733; H 2.131 0.712 -4.352; H 2.140 -0.714 -3.285; H 0.609 -0.114 -3.936; H 3.014 2.467 -0.847; H 3.638 0.893 -1.360; H 3.549 2.235 -2.530; H 0.486 3.457 -1.922; H -0.422 2.484 -3.088; H 1.155 3.173 -3.549"}}, {"species": "ZrCl4", "name": "zirconium tetrachloride", "formula": "Cl4Zr", "spin": "singlet", "starts_relaxed": {"by the learned potential": 16, "by DFT, until clearly higher": 3}, "in_PBE0-D3(BJ)": {"bonds_to_the_centre": [{"ligand": "Cl", "count": 4, "distances_Å": {"Zr–Cl": 2.316}, "bond_order": 1.06, "relaxed_force_constant_N_per_m": 249, "ligand's_intrinsic_charge_e": -0.32}], "angles_degrees": {"Cl–Zr–Cl": [109, 110]}, "centre's_charge_e": {"intrinsic": 1.26, "Bader": 2.37}, "dipole_moment_D": 0.0, "highest_filled_level_eV": -9.71, "orbital_gap_eV": 7.02, "zero_point_energy_kJ_per_mol": 13.0, "entropy_at_298_K_J_per_mol_K": 363, "strongest_harmonic_infrared_bands_[cm⁻¹,km/mol]": [[105, 8], [427, 352]], "atoms_Å": "Zr 0.000 0.000 0.000; Cl 0.553 -2.246 0.125; Cl 0.096 0.698 -2.206; Cl 1.498 1.234 1.263; Cl -2.144 0.314 0.816"}}, {"species": "PMe3", "name": "trimethylphosphine", "formula": "C3H9P", "smiles": "CP(C)C", "spin": "singlet"}], "run_times": ["search over shapes, conformers and spins, with the learned potential OrbMol-v2, 3 runs (5 to 18 atoms): 15 to 147 s each on 4 vCPUs (AMD EPYC).", "PBE0-D3(BJ) relaxations and vibrations, in the DFT code (18 atoms): 697 s on 8 vCPUs (AMD EPYC).", "single points in four functionals, with PBE0's charges and bond orders, in the DFT code (18 atoms): 172 s on 8 vCPUs (AMD EPYC).", "PBE0-D3(BJ) relaxations and vibrations, in the DFT code, 2 runs (5 to 13 atoms): 23 to 208 s each on 4 vCPUs (AMD EPYC).", "single points in four functionals, with PBE0's charges and bond orders, in the DFT code, 2 runs (5 to 13 atoms): 40 to 56 s each on 4 vCPUs (AMD EPYC).", "PBE0 single points without and with spin–orbit coupling, in the DFT code (18 atoms): 39 s on 8 vCPUs (AMD EPYC).", "CCSD(T) in a triple-zeta basis, and MP2 in a quadruple-zeta one, in the DFT code (18 atoms): 572 s on 32 vCPUs (AMD EPYC).", "PBE0 single points without and with spin–orbit coupling, in the DFT code, 2 runs (5 to 13 atoms): 5 to 7 s each on 4 vCPUs (AMD EPYC).", "CCSD(T) in a triple-zeta basis, and MP2 in a quadruple-zeta one, in the DFT code (5 atoms): 30 s on 8 vCPUs (AMD EPYC).", "CCSD(T) in a triple-zeta basis, and MP2 in a quadruple-zeta one, in the DFT code (13 atoms): 18 s on 16 vCPUs (AMD EPYC).", "PBE0-D3(BJ) single points of the two unrelaxed fragments, in the DFT code (5 atoms): 12 s on 8 vCPUs (AMD EPYC)."]}